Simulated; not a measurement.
{"formula": "YbTaO4", "space_group": "C2/c", "property": "refractive index and optical absorption", "method": {"name": "r²SCAN by independent particles, moved to HSE06's gap, without excitons, local fields, phonons or spin–orbit coupling", "program": "dft", "known_error": "We have no test on compounds of ytterbium, and in our tests on 54 other crystals with direct gaps over 1.2 eV, it missed the refractive index measured below the gap by 3% on average."}, "notes": ["Spin–orbit coupling, which is left out, splits a partly filled f shell, and may change the gap and this spectrum markedly.", "The onsets share the error of HSE06's gap. We have no test on such magnets, and in our tests on 44 magnetic insulators of 3d metals HSE06 missed the measured gap by 0.7 eV on average.", "Coordinates of k are in the reciprocal axes of the conventional cell.", "The remaining notes are on the crystal's structure and ground state.", "r²SCAN binds trivalent Yb too weakly, by about 0.6 eV for each Yb atom beyond its usual error, and divalent YbCl₂ by 0.4, in our tests against measurement. It also puts Yb's filled 4f levels too high, which narrows the gap of a compound of divalent Yb or closes it.", "Beside the open 4f shell of trivalent Ce, Eu or Yb, the gap in r²SCAN usually opens at the 4f levels, and was 4 to 8 times too narrow in our tests on five oxides.", "With spin–orbit coupling a gap in r²SCAN is usually too narrow, so it needn't be nearer the real one than the gap without.", "r²SCAN can choose the wrong magnetic order, or give one to a crystal that really has none."], "caution": "Some of these results are doubtful; see the notes after them.", "values": {"refractive_index_at_long_wavelengths": 1.95, "electronic_permittivity": 3.78, "refractive_index_at_589_nm": 1.97, "refractive_index_at_589_nm_by_polarisation": {"at 58° from a": 1.94, "along b": 1.95, "at 17° from c": 2.01}, "birefringence_at_long_wavelengths": 0.068, "birefringence_at_589_nm": 0.071, "abbe_number": 60, "onset_of_direct_absorption_at_1_per_μm_eV": 4.7, "onset_above_band_gap_eV": 0.07, "onset_of_direct_absorption_at_10_per_μm_eV": 4.78, "direct_absorption_at_589_nm_per_μm": 0, "efficiency_of_an_ideal_solar_cell_0.5_μm_thick_by_direct_absorption_percent": 0.0}, "structure": {"cell": {"a": 6.937, "b": 10.814, "c": 5.037, "beta": 131.05}, "sites": [["Yb", "4e", 0, 0.1308, 0.25], ["Ta", "4e", 0, 0.6038, 0.25], ["O", "8f", 0.1614, 0.2876, 0.6629], ["O", "8f", 0.2448, 0.4693, 0.2149]], "relaxed_in": "r²SCAN", "starting_structure": "a calculated one from the Materials Project"}, "ground_state": {"method": "r²SCAN", "program": "dft", "energy_above_hull_meV_per_atom": 0, "magnetic_order": "ferromagnetic", "kind_of_order_is_decided_in_this_method": false}, "notes_on_the_results": {"notes": ["The shift to HSE06's gap, of 3.67 eV, is probably set by d or f levels. It would then be false for the other transitions, and this spectrum far from the real one.", "Every transition is moved up by 3.67 eV, which makes the least direct gap 4.63 eV, as in HSE06. That is also its band gap.", "The transition across r²SCAN's least direct gap, at a point near k = (0, 0.31, 0), is forbidden or nearly so: its Kane energy 2|p|²/m is under 0.01 eV. No transition at that point up to 3.0 eV higher has a mean Kane energy of 1 eV.", "The polarisations' onsets lie close together: their spread, from where one reaches 1 per μm to where all do, is 0.07 eV.", "Up to 12 eV, the mean ε₂, smoothed, has peaks of 0.55 at 4.8 eV, 0.82 at 5.5 eV, 0.45 at 6.5 eV and 4.8 at 10.8 eV.", "The shift exceeds the gap that it corrects, so the strength of the absorption near the edge is uncertain. Where that absorption is strong, the index is uncertain too, even at long wavelengths. In a magnet one shift for all transitions is crude, and those within an ion's own shell, which colour many such crystals, are missing. r²SCAN misplaces the f levels of Yb, so the transitions from or to them are unreliable.", "The remaining notes are on the crystal's structure and ground state.", "The magnetic order is undecided, since the lowest states are too close to rank with confidence.", "The gap depends on the order: in r²SCAN and on the same k-points, another state, with opposed spins and no net moment, has a gap that is 0.12 eV wider."]}, "run_times": {"this_property": ["HSE06 single point with band energies (12 atoms, 48 k-points, bands at 6 k-points, spin-polarised): 5.0 min on 16 vCPUs (AMD EPYC).", "r²SCAN single point with independent-particle optics, 2 runs (12 atoms, 288 k-points, spin-polarised): 46 s (1 k-point for the optics, 36 empty bands) and 6.7 min (53 empty bands) on 16 vCPUs (AMD EPYC).", "Together these used 3.3 vCPU-hours."]}}